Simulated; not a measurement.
{"formula": "Ca2FeWO6", "space_group": "P2_1/c", "property": "orbital make-up of the electronic states", "method": {"name": "r²SCAN+U (U = 2.5 eV on Fe and 3 eV on W), with Löwdin's projections of the states", "program": "our DFT code", "known_error": "In our tests on eleven compounds of Cr to Ni, VASP's U, which acts on other orbitals than our DFT code's, gave the d states 1 to 9 points more of the valence edge, in one made the lowest empty state another band's, and moved the d states' centre up by up to 0.4 eV and the anion's p down by up to 0.6 in the five where those were compared, while another choice of orbitals often changes a share by 10 to 60% of itself."}, "notes": ["Our DFT code projects the states on free atoms' orbitals, made orthogonal by Löwdin's method, and our own script averages over energy, so counts and shares are approximate.", "A shell's centre is the mean energy of the middle 80% of its filled states, over all its element's atoms, and its marks are the means around their 10% and 90% points. Its count includes its share of the bonds, so a formally empty shell has one too.", "What a shell has below the lowest energy that is counted, as in the 2s bands of N, O and F, is left out, so its count can be short.", "Energies are from the valence-band top, and states are counted down to −12 eV. A shell may have gaps between its marks, so its centre is a mean and needn't be a level. Weight in a distant band can pull a mark far out, and the centre too.", "The U lowers the filled states of the shell that it acts on and raises the empty ones, so these figures depend on its size.", "The shares of the highest filled and the lowest empty state are means over any states that are degenerate with them. Those within 0.3 eV can differ, since a flatter band nearby can outweigh that state.", "The rest of the states lies in shells that aren't named, such as most elements' outer s, or in no orbital, as between the atoms. Most metals' empty p shells aren't projected on, so their neighbours' counts and shares take in part of that weight.", "The empty d shell of Ca is projected on for the shares, and not for the counts.", "The d shell of Ca is wide enough to take in part of the neighbours' states, so its weight in the filled states can be too high.", "These states are calculated without spin–orbit coupling, which would split W 5d.", "The remaining notes are on the crystal's structure and ground state.", "In our tests on oxides, the gap in r²SCAN with a U missed measured ones by 0.5 eV on average, and was about as often too wide as too narrow.", "r²SCAN+U can choose the wrong magnetic order, or give one to a crystal that really has none."], "caution": "The crystal's structure or ground state is in some doubt; see the notes after the results.", "structure": {"cell": {"a": 5.445, "b": 5.675, "c": 9.448, "beta": 126.05}, "sites": [["Ca", "4e", 0.2629, 0.0599, 0.7473], ["Fe", "2a", 0, 0, 0], ["W", "2d", 0.5, 0, 0.5], ["O", "4e", 0.1588, 0.0317, 0.2576], ["O", "4e", 0.261, 0.6847, 0.0471], ["O", "4e", 0.3723, 0.2181, 0.0528]], "relaxed_in": "r²SCAN+U (U = 2.5 eV on Fe and 3 eV on W)", "starting_structure": "a calculated one from the Materials Project"}, "values": {"filled_shells": {"Fe 3d": {"electrons_per_atom": 6.1, "centre_eV": -3.51, "lower_mark_eV": -6.3, "upper_mark_eV": -0.4}, "W 5d": {"electrons_per_atom": 3.0, "centre_eV": -5.97, "lower_mark_eV": -6.9, "upper_mark_eV": -4.2}, "O 2p": {"electrons_per_atom": 5.1, "centre_eV": -4.02, "lower_mark_eV": -6.5, "upper_mark_eV": -2.2}}, "shares_within_0.3_eV_of_the_valence_band_top_percent": {"Fe 3d": 83, "O 2p": 12, "W 5d": 3, "Ca 3d": 1, "the rest": 1}, "shares_within_0.3_eV_of_the_conduction_band_bottom_percent": {"W 5d": 57, "O 2p": 21, "Fe 3d": 12, "Ca 3d": 5, "the rest": 5}, "shares_of_the_highest_filled_state_percent": {"Fe 3d": 82, "O 2p": 16, "W 5d": 1, "Ca 3d": 1, "the rest": 1}, "shares_of_the_lowest_empty_state_percent": {"W 5d": 57, "O 2p": 18, "Fe 3d": 14, "Ca 3d": 6, "the rest": 5}}, "ground_state": {"method": "r²SCAN+U", "program": "our DFT code", "energy_above_hull_meV_per_atom": 0, "magnetic_order": "antiferromagnetic"}, "notes_on_the_results": {"notes": ["The remaining notes are on the crystal's structure and ground state.", "The lowest calculated mixture of competing phases rests on the fitted energy of Fe, with which that metal's compounds are usually off by 0.1 eV for each of its atoms, and seldom by over 0.3. Alloys and other metal-rich compounds of Fe are left out in r²SCAN+U, and one of them might lower the mixture.", "The electrons with a U may settle in several states, and this is the lowest that a search found in this cell."]}, "run_times": {"this_property": ["Our DFT code, r²SCAN+U single point with density of states, 2 runs (40 atoms, 45 k-points, 490-point k-mesh for the density of states, spin-polarised): 2.8 to 3.5 min each on 16 vCPUs (AMD EPYC).", "Of these, the runs added for the analysis of the shells (methods run: r²SCAN+U) used 44 vCPU-minutes.", "Of these, the runs added for the analysis of the band edges (methods run: r²SCAN+U) used 55 vCPU-minutes.", "A calculation may also rest on runs that weren't added for it."]}}